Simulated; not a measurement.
{"formula": "Sr2In2O5", "space_group": "C2/m", "property": "point defect", "of": {"defect": "Li on Sr's site"}, "method": {"name": "DD-RSH-CAM supercell at one k-point, with the atoms held where r²SCAN left them after a search in PBEsol, and corrected for its size", "program": "VASP 6.6.1, with our DFT code for the band gap and the permittivities, and pydefect 0.10.1 for the correction", "known_error": "Four deep acceptors' levels were 0.4 to 1.2 eV deeper than measured."}, "notes": ["Charges from +3 to −1 were calculated, in a supercell of 72 atoms whose images lie 10.6 Å apart. There, at one mean-value k-point, away from Γ, VASP relaxed 15 defect structures with PBEsol, and then, with r²SCAN, the best at each charge that the defect held. A relaxation stops, often at its first step in the second functional, once it is predicted to gain under 4 meV more in the first or 8 meV in the second, and that gain is counted. One that runs out of steps may have up to 50 meV left. The size correction (after Kumagai and Oba) uses a static permittivity of 10.8 to 18.6 by axis.", "VASP then ran DD-RSH-CAM on four of the defect's structures and on the perfect cell, with the atoms held. Those are the states that were stable in r²SCAN or might become so, and the hybrid hasn't tested any other charge. The valence-band top is the perfect cell's highest level, moved by r²SCAN's step from its k-point to the true top, and the gap of 4.2 eV is DD-RSH-CAM's by our DFT code. DD-RSH-CAM's share of exact exchange falls from 100% at short range to 25% at long range, which is the inverse of the crystal's electronic permittivity, and is half way between at 0.3 Å.", "This Li has no valence electron left to give once the defect's charge is −1, so at +1 the further holes are on the host's atoms. Only the nearest neighbours are listed, so longer bonds may be left out.", "The remaining notes are on the crystal's structure and ground state.", "The gap of an oxide of Zn, Cd, In or tetravalent Sn in r²SCAN is often half the real one."], "caution": "Some of these results are doubtful; see the notes after them.", "values": {"host_band_gap_eV": 4.17, "stable_charges": [1, 0, -1], "further_charges_may_be_stable": true, "transition_levels": [{"charges": "+1/0", "above_valence_band_eV": 0.71, "below_conduction_band_eV": 3.46}, {"charges": "0/-1", "above_valence_band_eV": 1.77, "below_conduction_band_eV": 2.41}]}, "structure": {"cell": {"a": 11.621, "b": 4.124, "c": 6.694, "beta": 123.84}, "sites": [["Sr", "4i", 0.3756, 0, 0.7252], ["In", "4i", 0.1117, 0, 0.8079], ["O", "2a", 0, 0, 0], ["O", "4i", 0.122, 0, 0.4998], ["O", "4i", 0.3497, 0, 0.0836]], "relaxed_in": "r²SCAN", "starting_structure": "a calculated one from the Alexandria database"}, "ground_state": {"method": "r²SCAN", "program": "our DFT code", "energy_above_hull_meV_per_atom": 87, "magnetic_order": "none"}, "notes_on_the_results": {"notes": ["As the Fermi level rises through the gap, the defect's charge goes from +1 to 0, then −1. (+1/0) lies 0.71 eV above the valence-band top and 3.46 eV below the conduction-band bottom. (0/−1) lies 1.77 eV above the valence-band top and 2.41 eV below the conduction-band bottom.", "Counting from the valence-band top, the study from r²SCAN's energies, in HSE06's gap of 3.0 eV, has (0/−1) at 1.04 eV. That puts (0/−1) 2.00 eV below HSE06's conduction-band bottom. That study's energy at a charge of 0 isn't plain r²SCAN's, whose self-interaction tends to spread a carrier. The trapped hole's energy is taken from its orbital, as calculated in the same structure without that carrier.", "At a charge of −1, it has 4 O at 2.11 to 2.38 Å, where Sr had 7 O at 2.45 to 2.70 Å (of which 3 O are now 3.23 to 3.49 Å away), and lies 0.8 Å off the site. At a charge of 0, with one unpaired electron and 80% of the atoms' spin on one O, it has 4 O at 2.03 to 2.58 Å, where Sr had 7 O at 2.45 to 2.70 Å (of which 3 O are now 3.13 to 3.43 Å away), and lies 0.8 Å off the site. At a charge of +1, it has 7 O at 2.40 to 2.80 Å, where Sr had 7 O at 2.45 to 2.70 Å.", "At a charge of +1, DD-RSH-CAM leaves a force of 1.8 eV/Å, net of any in the perfect cell, on an atom, so that state might gain up to some tenths of an eV by relaxing. With self-interaction taken out, the study in r²SCAN traps a hole 1.04 eV from the valence-band top, at a charge of 0. Methods can differ by half an eV or more on such a carrier, even on one structure.", "No starting structure put a second hole into the first one's distortion, so a state with two may lie lower than any here, which would deepen its level or add one.", "In the study in r²SCAN, the last hole at a charge of +1 is bound hardly more deeply, if at all, than one that traps itself in the perfect crystal, which gains 0.55 eV with its self-interaction avoided. So it may belong or pass to the host, and that charge may not be stable. In our tests on nine oxides of Zn, Cd or main-group metals, DD-RSH-CAM's gap was always wider than the measured one, by 0.7 eV on average. So this gap may be too wide, and levels may lie nearer one edge or both than is given.", "The remaining notes are on the crystal's structure and ground state.", "Another structure of this formula, a measured one (COD 2002271) in space group Ima2, lies 41 meV per atom below the crystal."]}, "run_times": {"this_property": ["Our DFT code, r²SCAN DFPT permittivity and Born charges with their ground state (9 atoms, 120 k-points, further k-points of its own for the field's response): 19 s on 16 vCPUs (AMD EPYC).", "Our DFT code, RPA@r²SCAN dielectric matrix at one q-point with its ground state (9 atoms, 4 k-points, 1,196 empty bands, 150 eV screening cutoff): 9 s on 16 vCPUs (AMD EPYC).", "Our DFT code, DD-RSH-CAM single point (9 atoms, 72 k-points): 21 s on 16 vCPUs (AMD EPYC).", "Our DFT code, DD-RSH-CAM's screened stand-in single point with band energies (9 atoms, 72 k-points, bands at 3 k-points): 42 s on 16 vCPUs (AMD EPYC).", "Our DFT code, r²SCAN single point (9 atoms, 72 k-points): 4 s on 4 vCPUs (AMD EPYC).", "Our DFT code, HSE06 single point with band energies (9 atoms, 72 k-points, bands at 3 k-points): 80 s on 16 vCPUs (Intel Xeon).", "Our DFT code, r²SCAN single point with band energies (9 atoms, 135 k-points, bands at 4 k-points): 4 s on 4 vCPUs (AMD EPYC).", "Our DFT code, r²SCAN DFPT Γ-point phonons, permittivity and Born charges with their ground state (9 atoms, 120 k-points, further k-points of its own for the field's response): 32 s on 16 vCPUs (AMD EPYC).", "pydefect, finite-size charge corrections, 30 runs: 2 to 3 s each on 4 vCPUs (AMD EPYC), summing to 66 s.", "Its runs, timed or not, include those on the perfect crystal, and the semilocal search for the defect's structures."]}}